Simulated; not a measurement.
{"formula": "C14H16Cl2N2O6", "space_group": "P-1", "property": "effective masses", "method": {"name": "r²SCAN+rVV10 without spin–orbit coupling or phonons, as the bare bands' conductivity masses, averaged over each edge's carriers at 300 K", "program": "The DFT code and BoltzTraP2 26.3.1"}, "notes": ["A carrier's mass is the harmonic mean over directions.", "The distance to the next band is the least at one k-point, among the states within 0.1 eV of the edge.", "A density-of-states mass gives the effective density of states at 300 K, and can lie under the conductivity mass where a band isn't parabolic.", "Values are capped at 50 mₑ. A heavier mass is only rough, and the interpolation's noise can make it far too light.", "Coordinates of k are in the reciprocal axes of the conventional cell."], "caution": "The crystal's structure or ground state is in some doubt; see the notes after the results.", "values": {"electron_mass_mₑ": 30, "electron_masses_by_direction_mₑ": {"along a": 12, "at 18° from the normal to the ab plane": "over 50", "at 25° from b": "over 50"}, "electron_density_of_states_mass_mₑ": 13, "effective_density_of_conduction_states_at_300_K_per_cm3": 1.2e+21, "conduction_bottom_at": "zone-boundary point k = (0.5, −0.5, 0.5)", "distance_to_the_next_conduction_band_eV": 2.71, "hole_mass_mₑ": 7.3, "hole_masses_by_direction_mₑ": {"at 9° from the normal to the bc plane": 3.0, "at 8° from b": 14, "normal to the ab plane": "over 50"}, "hole_density_of_states_mass_mₑ": 9.2, "effective_density_of_valence_states_at_300_K_per_cm3": 6.9e+20, "valence_top_at": "zone-boundary point k = (0.5, 0, −0.5)", "distance_to_the_next_valence_band_eV": 0.48}, "structure": {"cell": {"a": 4.944, "b": 7.064, "c": 11.762, "alpha": 108.36, "beta": 88.42, "gamma": 108.25}, "sites": [["C", "2i", 0.056, 0.3808, 0.2156], ["C", "2i", 0.0784, 0.9717, 0.3786], ["C", "2i", 0.0986, 0.3136, 0.0088], ["C", "2i", 0.2005, 0.8186, 0.9828], ["C", "2i", 0.2074, 0.1577, 0.5931], ["C", "2i", 0.2208, 0.7942, 0.8488], ["C", "2i", 0.2693, 0.1207, 0.469], ["H", "2i", -0.0295, 0.8192, 0.2053], ["H", "2i", 0.0168, 0.5265, 0.2672], ["H", "2i", 0.1676, 0.3357, 0.2763], ["H", "2i", 0.2366, 0.9409, 0.8327], ["H", "2i", 0.2365, 0.9802, 0.0412], ["H", "2i", 0.3487, 0.7605, 0.0185], ["H", "2i", 0.4076, 0.752, 0.8143], ["H", "2i", 0.4327, 0.5195, 0.13], ["O", "2i", 0.1315, 0.9335, 0.2659], ["O", "2i", 0.2074, 0.3275, 0.9131], ["O", "2i", 0.372, 0.2881, 0.6775], ["N", "2i", 0.231, 0.4147, 0.1177], ["Cl", "2i", 0.4033, 0.7321, 0.5606]], "relaxed_in": "r²SCAN+rVV10", "starting_structure": "a measured one from the Crystallography Open Database"}, "ground_state": {"method": "r²SCAN+rVV10", "program": "dft", "energy_above_hull_meV_per_atom": 245, "magnetic_order": "none"}, "notes_on_the_results": {"notes": ["Electrons, whose edge lies at the zone-boundary point k = (0.5, −0.5, 0.5): 12.0 mₑ along a, 69 at 18° from the normal to the ab plane and 310 at 25° from b, with a harmonic mean of 29.7. Their density-of-states mass, with all bands and valleys, is 13.1 mₑ. At the edge's own wavevector, the next band lies 2.78 eV higher. Among the states within 0.1 eV of the edge, that vertical distance falls to about 2.71 eV.", "Holes, whose edge lies at the zone-boundary point k = (0.5, 0, −0.5): 2.96 mₑ at 9° from the normal to the bc plane, 14.5 at 8° from b and 330 normal to the ab plane, with a harmonic mean of 7.32. Their density-of-states mass, with all bands and valleys, is 9.15 mₑ. At the edge's own wavevector, the next band lies 0.59 eV lower. Among the states within 0.1 eV of the edge, that vertical distance falls to about 0.48 eV.", "The remaining notes are on the crystal's structure and ground state.", "Its volume ends 7% smaller than in the measured structure from which it began. The calculation leaves out thermal and zero-point expansion.", "In our tests on crystals of molecules, so narrow a gap in r²SCAN+rVV10 was typically 25 to 40% narrower than HSE06's, which may itself be too narrow."], "on_the_method": {"known_error": "We have no test on crystals of molecules or on bands as narrow as its electrons' and holes', whose masses depend strongly on the functional, and whose real carriers often hop as small polarons."}}, "run_times": {"this_property": ["r²SCAN+rVV10 single point with band energies, 5 runs (40 atoms, 30 k-points): from 6 s (bands at 1 k-point) to 25 s (bands at 320 k-points) on 16 vCPUs (AMD EPYC), summing to 85 s.", "BoltzTraP2, band interpolation and Boltzmann transport (40 atoms, 2 bands, 254 irreducible k-points): 2 s on 4 vCPUs (AMD EPYC).", "Together these used 23 vCPU-minutes."]}}